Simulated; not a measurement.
{"formula": "Y6MgIn3", "space_group": "P2_1/m", "property": "relaxed structure and formation energy", "method": {"name": "r²SCAN", "program": "dft", "known_error": "On alloys and other crystals with few anions or none in our tests, it missed measured formation enthalpies by 0.05 eV per atom and volumes by 1.5% on average. Its competing phases and elements may have used any of our builds. Put on one zero, their energies agreed within 0.13 meV per atom in nine of ten, but about one magnetic run in fifty ended in another state."}, "notes": ["A learned potential took the relaxation's first steps, and DFT finished it. No distortion of lower symmetry was looked for, except any that an order of spins or orbitals brings, so the crystal may be unstable against one.", "The hull is built from a list of measured and predicted phases of these elements, in the same method. Most of those were relaxed by a learned potential and then loosely by DFT, which in a few left the potential's cell as it was.", "In our tests the cohesive energies of 22 transition metals missed by 0.4 eV per atom on average, and a compound carries its elements' errors in proportion.", "The states at the Fermi level are averaged over about 0.1 eV.", "A label such as Y1 counts that element's sites, in the structure's order.", "The formation energy is relative to hcp Y (ferromagnetic in r²SCAN, unlike the real metal; the moments lower that metal by about 40 meV per Y atom), hcp Mg and tetragonal In.", "Our list of phases has no other structure of this formula, so none was compared."], "caution": "Some of these results are doubtful; see the notes after them.", "structure": {"cell": {"a": 9.342, "b": 5.383, "c": 11.733, "beta": 108.6}, "sites": [["Y", "2e", 0.0371, 0.25, 0.4118], ["Y", "2e", 0.2491, 0.25, 0.001], ["Y", "2e", 0.3639, 0.25, 0.33], ["Y", "2e", 0.4036, 0.25, 0.6201], ["Y", "2e", 0.6583, 0.25, 0.1994], ["Y", "2e", 0.844, 0.25, 0.8228], ["Mg", "2e", 0.5427, 0.25, 0.9048], ["In", "2e", 0.1321, 0.25, 0.7165], ["In", "2e", 0.7214, 0.25, 0.5291], ["In", "2e", 0.9647, 0.25, 0.1158]], "relaxed_in": "r²SCAN", "before_relaxation": {"source": "a calculated one from the Alexandria database", "space_group": "P2_1/m", "cell": {"a": 9.349, "b": 5.385, "c": 11.729, "beta": 108.77}, "sites": [["Y", "2e", 0.0375, 0.25, 0.4123], ["Y", "2e", 0.251, 0.25, 0.0051], ["Y", "2e", 0.3653, 0.25, 0.3337], ["Y", "2e", 0.4039, 0.25, 0.6216], ["Y", "2e", 0.6583, 0.25, 0.1988], ["Y", "2e", 0.8407, 0.25, 0.8217], ["Mg", "2e", 0.5412, 0.25, 0.9066], ["In", "2e", 0.1305, 0.25, 0.7181], ["In", "2e", 0.7242, 0.25, 0.5267], ["In", "2e", 0.9638, 0.25, 0.1161]]}}, "values": {"formation_energy_eV_per_atom": -0.396, "energy_above_hull_meV_per_atom": 71, "cohesive_energy_eV_per_atom": 3.76, "band_gap_eV": 0.0, "states_at_fermi_level_per_eV_per_atom": 0.73, "unenhanced_sommerfeld_coefficient_mJ_per_K2_per_mol_of_atoms": 1.71, "density_g_per_cm3": 5.36, "volume_Å3_per_atom": 27.96, "magnetic_order": "antiferromagnetic", "kind_of_order_is_decided_in_this_method": false, "net_moment_μB_per_formula_unit": 0.0, "dimensions_of_bonding": 3, "is_polar": false, "nearest_neighbours_Å": {"Y–In": 3.09, "Y–Mg": 3.17, "Y–Y": 3.3}, "neighbours": {"Y1": "7 In at 3.24 to 3.63 Å and 5 Y at 3.48 to 3.62 Å [anticuboctahedron]", "Y2": "4 In (1 at 3.16, 1 at 3.34 and 2 at 3.37 Å), 3 Mg (1 at 3.28 and 2 at 3.30 Å) and 7 Y at 3.66 to 3.85 Å", "Y3": "8 Y at 3.30 to 3.66 Å and 4 In (2 at 3.38, 1 at 3.41 and 1 at 3.78 Å)", "Y4": "4 In (1 at 3.09, 2 at 3.22 and 1 at 3.46 Å), 1 Mg at 3.17 Å and 6 Y at 3.30 to 3.58 Å", "Y5": "3 Mg (1 at 3.28 and 2 at 3.29 Å), 4 In (2 at 3.29, 1 at 3.31 and 1 at 3.72 Å) and 7 Y at 3.55 to 3.85 Å", "Y6": "5 In at 3.18 to 3.31 Å, 1 Mg at 3.25 Å and 5 Y (2 at 3.47, 2 at 3.66 and 1 at 3.69 Å)", "Mg": "8 Y at 3.17 to 3.30 Å", "In1": "8 Y at 3.09 to 3.40 Å and 2 In at 3.62 Å", "In2": "11 Y at 3.22 to 3.72 Å", "In3": "9 Y at 3.18 to 3.78 Å and 2 In at 3.62 Å"}, "shortest_distances_of_other_pairs_Å": {"Mg–Mg": 3.74, "Mg–In": 3.77}, "lowest_mixture_of_other_formulas": [{"formula": "Y2In", "space_group": "P6_3/mmc", "share_of_atoms": 0.4, "formation_energy_eV_per_atom": -0.495, "structure_is_from": "the Materials Project"}, {"formula": "Y3In2", "space_group": "I4/mcm", "share_of_atoms": 0.333, "formation_energy_eV_per_atom": -0.592, "structure_is_by_analogy": true}, {"formula": "Y4Mg3In", "space_group": "R-3m", "share_of_atoms": 0.267, "formation_energy_eV_per_atom": -0.269, "structure_is_from": "Alexandria"}], "energy_above_that_mixture_meV_per_atom": 71}, "notes_on_the_results": {"notes": ["The magnetic order is undecided, since the lowest states are too close to rank with confidence. DFT often gives a metal weak moments that the real one lacks, so this one's may not be real."]}, "run_times": {"relaxation_and_ground_state": ["The learned potential PET-MAD, first guess at the structure, which DFT may not use (20 atoms): 14 s on 4 vCPUs (AMD EPYC).", "r²SCAN single point (20 atoms, 18 k-points, spin-polarised): 70 s on 4 vCPUs (Intel Xeon).", "r²SCAN single point, 58 runs: from 14 s (20 atoms, 60 k-points, light settings) to 8.2 min (40 atoms, 30 k-points, spin-polarised, light settings) on 16 vCPUs (Intel Xeon), summing to 98 min.", "r²SCAN relaxation (20 atoms, 72 k-points, spin-polarised, 6 steps): 1.9 min on 16 vCPUs (Intel Xeon).", "r²SCAN single point with band energies (40 atoms, 96 k-points, bands at 83 k-points, spin-polarised): 5.2 min on 16 vCPUs (Intel Xeon).", "Together these used 28 vCPU-hours."]}}